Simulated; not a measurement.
{"formula": "Ra2AcNbO6", "space_group": "C2/m", "property": "relaxed structure and formation energy", "method": {"name": "r²SCAN", "program": "dft", "known_error": "On oxides and halides in our tests, it missed measured formation enthalpies by 0.07 eV per atom and volumes by 1% on average."}, "notes": ["A learned potential took the relaxation's first steps, and DFT finished it. No distortion of lower symmetry was looked for, except any that an order of spins or orbitals brings, so the crystal may be unstable against one.", "The values with spin–orbit coupling rest on a further run, with no atom moved. All the others leave it out.", "The hull is built from a list of measured and predicted phases of these elements, in the same method. Most of those were relaxed by a learned potential and then loosely by DFT, which in a few left the potential's cell as it was.", "In our tests the cohesive energies of 22 transition metals missed by 0.4 eV per atom on average, and a compound carries its elements' errors in proportion.", "A label such as O1 counts that element's sites, in the structure's order.", "The formation energy is relative to bcc Ra, fcc Ac, bcc Nb and O₂ molecules.", "Nearly all the compounds of Ra from which the hull is built are copies of like elements' compounds, so a missing competing phase is likelier than usual.", "Radium and actinium have no stable isotopes, so this crystal is radioactive.", "In a wide-gap oxide of Ti, V, Nb, Ta, Mo or W, the gap in r²SCAN is typically 0 to 15% below the measured edge of absorption, by our tests.", "With spin–orbit coupling a gap in r²SCAN is usually too narrow, so it needn't be nearer the real one than the gap without."], "caution": "Some of these results are doubtful; see the notes after them.", "values": {"formation_energy_eV_per_atom": -3.189, "energy_above_hull_meV_per_atom": 0, "cohesive_energy_eV_per_atom": 6.18, "band_gap_eV": 3.51, "gap_is_direct": false, "least_direct_gap_eV": 3.6, "density_g_per_cm3": 8.3, "volume_Å3_per_atom": 17.36, "magnetic_order": "none", "formation_energy_with_spin_orbit_eV_per_atom": -3.188, "band_gap_with_spin_orbit_eV": 3.4, "least_direct_gap_with_spin_orbit_eV": 3.45, "dimensions_of_bonding": 3, "is_polar": false, "nearest_neighbours_Å": {"Nb–O": 2.01, "Ac–O": 2.47, "Ra–O": 2.81}, "neighbours": {"Ra": "12 O at 2.81 to 3.52 Å [distorted RaO₁₂ cuboctahedron]", "Ac": "6 O at 2.47 Å [AcO₆ octahedron]", "Nb": "6 O at 2.01 Å [NbO₆ octahedron]", "O1": "1 Nb at 2.01 Å, 1 Ac at 2.47 Å and 3 Ra (1 at 2.81 and 2 at 3.15 Å)", "O2": "1 Nb at 2.01 Å, 1 Ac at 2.47 Å and 4 Ra (2 at 2.89 to 2.93 and 2 at 3.32 to 3.43 Å)"}, "shortest_distances_of_other_pairs_Å": {"Ra–Nb": 3.81, "Ra–Ac": 3.83}, "lowest_mixture_of_other_formulas": [{"formula": "Ra4Nb2O9", "space_group": "P6_3/m", "share_of_atoms": 0.75, "formation_energy_eV_per_atom": -3.05, "structure_is_by_analogy": true}, {"formula": "Ac2O3", "space_group": "P-3m1", "share_of_atoms": 0.25, "formation_energy_eV_per_atom": -3.6, "structure_is_from": "the Materials Project"}], "energy_above_that_mixture_meV_per_atom": -1}, "structure": {"cell": {"a": 10.788, "b": 6.233, "c": 6.314, "beta": 125.14}, "sites": [["Ra", "4i", 0.2476, 0, 0.7422], ["Ac", "2a", 0, 0, 0], ["Nb", "2d", 0, 0.5, 0.5], ["O", "4i", 0.2772, 0, 0.2151], ["O", "8j", 0.0344, 0.2726, 0.3131]], "relaxed_in": "r²SCAN", "before_relaxation": {"source": "a guess, made by putting other elements into another crystal's structure, with its cell estimated from like compounds, by learned potentials and a fit to DFT's volumes", "space_group": "C2/m", "cell": {"a": 10.729, "b": 6.217, "c": 6.306, "beta": 124.89}, "sites": [["Ra", "4i", 0.2474, 0, 0.743], ["Ac", "2a", 0, 0, 0], ["Nb", "2d", 0, 0.5, 0.5], ["O", "4i", 0.2748, 0, 0.223], ["O", "8j", 0.03, 0.2704, 0.3062]]}}, "notes_on_the_results": {"notes": ["Through its 12 O, Ra shares faces with 6 Ra, 4 Ac and 4 Nb, and corners with 12 Ra. Through its 6 O, Ac shares faces with 8 Ra, and corners with 6 Nb. Through its 6 O, Nb shares faces with 8 Ra, and corners with 6 Ac.", "Another structure of this formula, one built by analogy with a form of Ba₂PrNbO₆, in space group R-3, is level with the crystal, and has nearly the same volume.", "The relaxed crystal is itself among the listed phases, one built by analogy with a form of Ba₂LaNbO₆.", "No moments survive from a start with parallel spins.", "The band gap is indirect, from a point near k = (0.67, 0.27, −0.62) to the zone-boundary point k = (1, 0, 0). The least direct gap lies at the zone-boundary point k = (1, 0, 0). Here k is in the reciprocal axes of the conventional cell."]}, "run_times": {"relaxation_and_ground_state": ["The learned potential PET-MAD, first guess at the structure, which DFT may not use (10 atoms): 12 s on 4 vCPUs (AMD EPYC).", "r²SCAN single point, 3 runs (10 atoms): from 11 s (48 k-points) to 34 s (60 k-points, spin-polarised) on 4 vCPUs (AMD EPYC), summing to 77 s.", "r²SCAN relaxation (10 atoms, 60 k-points, 6 steps): 31 s on 4 vCPUs (AMD EPYC).", "r²SCAN single point with band energies, 3 runs (10 atoms, 60 k-points): from 7 s (bands at 20 k-points) to 15 s (bands at 117 k-points) on 4 vCPUs (AMD EPYC), summing to 29 s.", "r²SCAN+SOC single point with band energies, 2 runs (10 atoms, 48 k-points): 25 s (bands at 12 k-points) and 3.0 min (with a search for the band edges over many further k-points) on 16 vCPUs (AMD EPYC).", "Together these used 65 vCPU-minutes."]}}